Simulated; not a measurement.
{"formula": "CaVF6", "space_group": "C2/m", "property": "Bader charges", "method": {"name": "r²SCAN+U (U = 1 eV on V), with Bader's analysis of the density", "program": "our DFT code", "known_error": "In our tests on over 100 crystals, our DFT code's and VASP's mean charges of an element differed by 0.01 e in the median, and by about 0.3 e at most, in perchlorates, where our DFT code's match a calculation with all the electrons."}, "notes": ["A Bader charge is not an oxidation state: in a salt it's usually smaller, and in an alloy it also counts how the atoms share the space.", "Our own script averages the atoms' charges, and gives any maximum of the density on a bond between two like atoms of a non-metal or metalloid to those atoms.", "The remaining notes are on the crystal's structure and ground state.", "In our tests on five chlorides and bromides, the gap in r²SCAN with a U was up to 1.5 eV too narrow. We have tested no fluoride, whose gap may be several eV too narrow.", "r²SCAN+U can choose the wrong magnetic order, or give one to a crystal that really has none.", "A U can give moments to a compound with one d electron that really has none, as it does the metal SrVO₃, and VO₂, whose ions really pair."], "caution": "The crystal's structure or ground state is in some doubt; see the notes after the results.", "values": {"mean_charges_e": {"Ca": 1.73, "V": 2.48, "F": -0.7}, "mean_basin_volumes_Å3": {"Ca": 12.1, "V": 6.4, "F": 16.5}}, "structure": {"cell": {"a": 9.692, "b": 5.831, "c": 5.559, "beta": 125.15}, "sites": [["Ca", "2a", 0, 0, 0], ["V", "2d", 0, 0.5, 0.5], ["F", "4i", 0.2748, 0, 0.3705], ["F", "8j", 0.0464, 0.274, 0.767]], "relaxed_in": "r²SCAN+U (U = 1 eV on V)", "starting_structure": "a calculated one from the Open Quantum Materials Database"}, "ground_state": {"method": "r²SCAN+U", "program": "our DFT code", "energy_above_hull_meV_per_atom": 0, "magnetic_order": "ferromagnetic", "kind_of_order_is_decided_in_this_method": false}, "notes_on_the_results": {"notes": ["The basins leave out 9% of the cell, where the density is under 0.001 electrons per bohr³.", "The remaining notes are on the crystal's structure and ground state.", "The crystal's relaxation moved far from the starting structure.", "The magnetic order is undecided, since the lowest states are too close to rank with confidence.", "The gap depends on the order: in r²SCAN+U and on the same k-points, another state, with opposed spins and no net moment, has a gap that is 0.06 eV wider."]}, "run_times": {"this_property": ["Our DFT code, r²SCAN+U single point with Bader charges (8 atoms, 320 k-points, spin-polarised): 24 s on 16 vCPUs (Intel Xeon)."]}}